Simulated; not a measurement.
{"formula": "Rb2SrCr2O8", "space_group": "R-3m", "property": "band gap", "method": {"name": "HSE06, without phonons or spin–orbit coupling, but for the values that name the coupling", "program": "dft", "known_error": "We have no test on chromates, and in our tests on 35 oxides of other early transition metals with wide gaps, HSE06 lay 1.0 eV above the measured edge of absorption on average."}, "notes": ["The chromate ion also absorbs light below this gap, by an excitation within the ion, so the gap is no edge of absorption.", "Coordinates of k are in the reciprocal axes of the conventional cell."], "structure": {"cell": {"a": 5.718, "c": 21.949}, "sites": [["Rb", "6c", 0, 0, 0.1984], ["Sr", "3a", 0, 0, 0], ["Cr", "6c", 0, 0, 0.3974], ["O", "6c", 0, 0, 0.3235], ["O", "18h", 0.1572, 0.8428, 0.5782]], "relaxed_in": "r²SCAN", "starting_structure": "a calculated one from the Materials Cloud three-dimensional crystals database, as copied in the data set Massive Atomic Diversity"}, "values": {"band_gap_eV": 4.37, "gap_type": "indirect", "valence_top_at": "Γ", "conduction_bottom_at": "zone-boundary point k = (0.5, 0, 0.5)", "least_direct_gap_eV": 4.54, "least_direct_gap_at": "Γ", "band_gap_with_spin_orbit_eV": 4.37}, "ground_state": {"method": "r²SCAN", "program": "dft", "energy_above_hull_meV_per_atom": 0, "band_gap_eV": 3.21, "magnetic_order": "none"}, "notes_on_the_results": {"notes": ["Spin–orbit coupling doesn't change the gap in r²SCAN on this structure, and so is taken not to change HSE06's."]}, "run_times": {"this_property": ["HSE06 single point with band energies (13 atoms, 25 k-points, bands at 4 k-points): 8 s on 16 vCPUs (AMD EPYC).", "r²SCAN+SOC single point with band energies (13 atoms, 50 k-points, with a search for the band edges over many further k-points): 5 s on 16 vCPUs (AMD EPYC).", "Together these used 3.5 vCPU-minutes.", "Of these, the runs added for a study of the band edges with spin–orbit coupling (methods run: r²SCAN+SOC) used 80 vCPU-seconds.", "A calculation may also rest on runs that weren't added for it."]}}